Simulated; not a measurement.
{"formula": "TaMn2Ni9", "space_group": "P4/mmm", "property": "electric field gradients and quadrupole couplings", "method": {"name": "r²SCAN", "program": "our DFT code", "known_error": "In our tests on 74 crystals, none a known magnet or with a U, 83 quadrupole couplings lay typically 10% from the measured ones, but small ones can be far off, and in four salts with nearly degenerate d orbitals Fe's Mössbauer splittings were mostly 1.6 to 3 times too large."}, "notes": ["The gradients are for atoms at rest. Vzz is the tensor's principal value of largest size. A coupling is the size of eQVzz/h, for the isotope's tabulated quadrupole moment Q (Stone, IAEA, INDC(NDS)-0833, 2021). A site's number counts its element's sites in the structure's order.", "Spin–orbit coupling is left out, which can move the gradients at and beside Ta. In our tests it moved some heavy elements' by next to nothing, and Bi's in Bi₂Se₃ by over half.", "The gradient at Ni1, Ni2, Ni3 and Ni4 is less sure than the known error says. In our repeats of gradients over 0.3 × 10²¹ V/m² that passed our other checks, our DFT code's and VASP's sizes differed by over a quarter at 17 of 48 sites of Ni and 12 of 44 of Ir, against 4% of all others.", "The gradients are those of the magnetic state, whose order, uneven filling of the orbitals or slight distortion can give a site a gradient or an asymmetry that the structure's symmetry forbids. Where it makes a site's atoms differ, the largest is given. An NQR line leaves out the hyperfine field of that order, which would split it.", "The remaining notes are on the crystal's structure and ground state.", "r²SCAN can give a metal moments that are too large, or that the real one lacks, and can choose the wrong order."], "caution": "Some of these results are doubtful; see the notes after them.", "values": {"sites": {"Ta": {"Vzz_1e21_V_per_m2": null}, "Mn": {"Vzz_1e21_V_per_m2": 0.11, "asymmetry": 0.0, "Vzz_axis": "along c", "isotope": "55Mn", "quadrupole_coupling_size_MHz": 0.91, "highest_NQR_line_MHz": 0.273}, "Ni1": {"Vzz_1e21_V_per_m2": -4.38, "asymmetry": 0.0, "isotope": "61Ni", "quadrupole_coupling_size_MHz": 17.1, "highest_NQR_line_MHz": 8.57}, "Ni2": {"Vzz_1e21_V_per_m2": 1.44, "asymmetry": 0.22, "isotope": "61Ni", "quadrupole_coupling_size_MHz": 5.62, "highest_NQR_line_MHz": 2.83}, "Ni3": {"Vzz_1e21_V_per_m2": 1.81, "asymmetry": 0.0, "isotope": "61Ni", "quadrupole_coupling_size_MHz": 7.1, "highest_NQR_line_MHz": 3.55}, "Ni4": {"Vzz_1e21_V_per_m2": -1.0, "asymmetry": 0.04, "isotope": "61Ni", "quadrupole_coupling_size_MHz": 3.93, "highest_NQR_line_MHz": 1.96}}}, "structure": {"cell": {"a": 3.587, "c": 10.727}, "sites": [["Ta", "1a", 0, 0, 0], ["Mn", "2g", 0, 0, 0.3386], ["Ni", "1c", 0.5, 0.5, 0], ["Ni", "2e", 0, 0.5, 0.5], ["Ni", "2h", 0.5, 0.5, 0.3337], ["Ni", "4i", 0, 0.5, 0.1696]], "relaxed_in": "r²SCAN", "starting_structure": "a calculated one from the Alexandria database"}, "ground_state": {"method": "r²SCAN", "program": "our DFT code", "energy_above_hull_meV_per_atom": 11, "magnetic_order": "ferromagnetic", "kind_of_order_is_decided_in_this_method": false}, "notes_on_the_results": {"notes": ["In 10²¹ V/m², Vzz comes out as +0.09 (asymmetry 0.00) at Ta. That isn't given as a value, since it changes much with the k-points.", "By Löwdin's projections, Mn's d orbitals hold 5.68 electrons, and dxy + dx²−y² − (dxz + dyz)/2 − dz² is 0.00, with z along the axis of Vzz. These counts move charge from anions to cations, so they compare only between sites with like neighbours, and to about 0.03 electron. A positive imbalance makes Vzz more positive, but uneven p orbitals, which aren't counted, often outweigh it.", "At Ni1, Ni2, Ni3 and Ni4, a coarser mesh of k-points may change the gradient by up to a quarter, or by 0.04 × 10²¹ V/m² where it is small.", "The remaining notes are on the crystal's structure and ground state.", "The magnetic order is undecided, since the lowest states are too close to rank with confidence."]}, "run_times": {"this_property": ["Our DFT code, r²SCAN single point with electric field gradients, 2 runs (12 atoms, spin-polarised): 38 s (600 k-points) and 67 s (1,296 k-points) on 16 vCPUs (AMD EPYC).", "Our DFT code, r²SCAN single point (12 atoms, 784 k-points, spin-polarised): 51 s on 16 vCPUs (AMD EPYC).", "Together these used 42 vCPU-minutes."]}}